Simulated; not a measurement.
{"formula": "MgInGaS4", "space_group": "I-4", "property": "band gap", "method": {"name": "HSE06, without phonons or spin–orbit coupling, but for the values that name the coupling", "program": "dft", "known_error": "In our tests on 150 semiconductors to which it gave 1 to 4 eV, HSE06 missed the measured gap by 0.3 eV on average, and was up to about 1 eV too narrow in ionic ones."}, "values": {"band_gap_eV": 3.34, "gap_type": "direct", "valence_top_at": "Γ", "conduction_bottom_at": "Γ", "least_direct_gap_eV": 3.34, "band_gap_with_spin_orbit_eV": 3.31}, "structure": {"cell": {"a": 5.486, "c": 10.979}, "sites": [["Mg", "2a", 0, 0, 0], ["In", "2c", 0, 0.5, 0.25], ["Ga", "2b", 0, 0, 0.5], ["S", "8g", 0.2222, 0.251, 0.6242]], "relaxed_in": "r²SCAN", "starting_structure": "a calculated one, made by putting other elements into a structure from the Materials Project or the Crystallography Open Database and relaxing it with the learned potential PET-OMat"}, "ground_state": {"method": "r²SCAN", "program": "dft", "energy_above_hull_meV_per_atom": 28, "band_gap_eV": 2.79, "magnetic_order": "none"}, "notes_on_the_results": {"notes": ["The gap with spin–orbit coupling is HSE06's, less the 0.03 eV that the coupling takes from the gap in r²SCAN on this structure."]}, "run_times": {"this_property": ["HSE06 single point with band energies (7 atoms, 75 k-points, bands at 4 k-points): 25 s on 16 vCPUs (AMD EPYC).", "r²SCAN+SOC single point with band energies (7 atoms, 75 k-points, with a search for the band edges over many further k-points): 19 s on 16 vCPUs (AMD EPYC).", "Together these used 12 vCPU-minutes.", "Of these, the runs added for a study of the band edges with spin–orbit coupling (methods run: r²SCAN+SOC) used 5.1 vCPU-minutes.", "A calculation may also rest on runs that weren't added for it."]}}